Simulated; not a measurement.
{"material": "β-AlIn₀.₂₅Ga₀.₇₅O₃/β-Al₀.₇₅Ga₁.₂₅O₃ on β-AlIn₀.₂₅Ga₀.₇₅O₃(010)", "family": "junctions of β-Ga₂O₃'s alloys", "design": {"substrate": "beta-AlIn0.25Ga0.75O3", "face": "010", "first": "beta-AlIn0.25Ga0.75O3", "second": "beta-Al0.75Ga1.25O3"}, "junction": "β-AlIn₀.₂₅Ga₀.₇₅O₃/β-Al₀.₇₅Ga₁.₂₅O₃ on β-AlIn₀.₂₅Ga₀.₇₅O₃(010)", "structure": "β-gallia", "substrate": "β-AlIn₀.₂₅Ga₀.₇₅O₃", "face": "(010)", "method": {"program": "dft", "version": "0.2.0 for most permittivities and relaxations of superlattices", "settings": "PAW at 520 eV. Each layer is relaxed in r²SCAN as a strained bulk crystal. Its band edges are those of a dielectric-dependent hybrid, which is PBE0 with its share of exact exchange set once to the inverse of the layer's electronic permittivity in r²SCAN. r²SCAN adds the shifts from a finer k-mesh and from spin–orbit coupling. The potentials at the atoms of an r²SCAN superlattice line up the two layers, whose middles are held while the interfaces relax, and the barriers are the mean of its two interfaces'."}, "check_against_measurements": {"summary": "The barrier for electrons was compared with 10 measured junctions of β-(Al,Ga)₂O₃ on β-Ga₂O₃ (Bhuiyan et al., 2020, 2021 and 2023; Wakabayashi et al., 2018), each a valence offset from photoemission plus measured gaps, with up to 52% Al, which was rounded to eighths. Its mean error was 0.07 eV in a value and 0.12 eV in a change between two junctions, but nine of the ten come from one laboratory and are uncertain by 0.15 to 0.2 eV, and four are on (100), which isn't offered here since its calculated value depends by up to 0.2 eV on where the alloy's cell is cut. The barrier for holes, on which the type of alignment rests, failed its check, and the face's effect, alloys with In or more Al, other substrates and the gaps are unchecked.", "properties": {"barrier for electrons": {"bar": "met", "least_change_taken_as_resolved": "0.2 eV"}}, "failed": {"barrier for holes": "an error in a change of 0.133 eV, against a bar of 0.06 and 0.125 for predicting no change"}}, "warnings": "An alloy is one small ordered cell, the interfaces are undoped, and the atoms don't vibrate. Whether a layer could be grown, or would relax its strain, separate or take another structure, is untested.", "definitions": "The barrier for electrons is the second layer's conduction edge less the first's, and that for holes is the first's valence edge less the second's. Of the four methods, the last is the result, and the only one that the check against measurements speaks of. The substrate only sets the lattice in the plane. Strain is positive under tension, against a lattice that in an alloy is interpolated linearly between calculated ones.", "barriers_from_the_first_layer_into_the_second_eV": {"r²SCAN": {"electrons": 0.143, "holes": -0.063}, "HSE06": {"electrons": 0.177, "holes": -0.072}, "dielectric-dependent hybrid": {"electrons": 0.162, "holes": -0.112}, "that hybrid with spin–orbit coupling": {"electrons": 0.162, "holes": -0.112}}, "calculated_alignment": "staggered (type II)", "layers": [{"material": "β-AlIn₀.₂₅Ga₀.₇₅O₃", "is_an_ordered_model_of_an_alloy": true, "strains_along_the_cell_vectors_in_the_plane_percent": [0.0, 0.0], "principal_strains_in_the_plane_percent": [0.0, 0.0], "strain_along_the_growth_percent": -0.3, "mean_bonds_A": {"In–O": 2.127, "Al–O": 1.948, "Ga–O in tetrahedra": 1.837, "Al–O in tetrahedra": 1.793}, "electronic_permittivity_r2scan": 3.39, "share_of_exact_exchange": 0.295, "orbitals_of_the_edges_r2scan": {"valence": {"O 2p": 0.98, "Al 3p": 0.007}, "conduction": {"O 2s": 0.287, "O 2p": 0.093, "In 5s": 0.165, "Al 3s": 0.136, "Al 3p": 0.008, "Ga 4s": 0.297, "Ga 4p": 0.012}}, "gap_eV": {"r²SCAN": 3.497, "HSE06": 4.606, "dielectric-dependent hybrid": 5.796, "that hybrid with spin–orbit coupling": 5.796}, "structure_before_relaxing_A": {"symbols": ["O", "O", "O", "O", "O", "O", "O", "O", "O", "O", "O", "O", "In", "Al", "Al", "Al", "Ga", "Al", "Ga", "Ga"], "cell": [[5.767, 0.0, 0.0], [-2.839253, 11.878384, 0.0], [0.0, 0.0, 3.021]], "positions": [[0.165893, 1.959933, 0.0], [2.75563, 2.05496, 0.0], [0.07385, 5.891679, 0.0], [2.853898, 5.986706, 0.0], [0.172117, 9.823424, 0.0], [2.761854, 9.918451, 0.0], [4.273524, 0.047514, 1.5105], [1.591743, 3.884232, 1.5105], [4.18148, 3.979259, 1.5105], [-1.253733, 7.899126, 1.5105], [1.336004, 7.994153, 1.5105], [-1.345777, 11.830871, 1.5105], [2.990816, 4.038651, 0.0], [-0.063069, 7.839734, 0.0], [1.356558, 1.900541, 1.5105], [1.57119, 9.977843, 1.5105], [4.329232, 1.069055, 0.0], [-1.401485, 10.80933, 0.0], [0.018141, 4.870138, 1.5105], [2.909606, 7.008247, 1.5105]]}, "structure_after_relaxing_A": {"symbols": ["O", "O", "O", "O", "O", "O", "O", "O", "O", "O", "O", "O", "In", "Al", "Al", "Al", "Ga", "Al", "Ga", "Ga"], "cell": [[5.767, 0.0, 0.0], [-2.839253, 11.878384, 0.0], [0.0, 0.0, 3.011911]], "positions": [[0.17774, 1.760923, 0.0], [2.657158, 1.869027, 0.0], [0.135324, 6.05225, 0.0], [2.897963, 6.174111, 0.0], [0.14248, 9.848016, 0.0], [2.740309, 9.961091, 0.0], [4.241744, -0.058562, 1.505956], [1.449574, 3.752887, 1.505956], [4.366775, 3.938039, 1.505956], [-1.149983, 7.970535, 1.505956], [1.329035, 8.120868, 1.505956], [-1.397208, 11.716723, 1.505956], [2.956943, 4.051447, 0.0], [-0.007329, 7.940137, 0.0], [1.304517, 1.725999, 1.505956], [1.546488, 10.00626, 1.505956], [4.294578, 0.975095, 0.0], [-1.430703, 10.770304, 0.0], [0.063446, 4.992491, 1.505956], [2.958625, 7.216202, 1.505956]]}}, {"material": "β-Al₀.₇₅Ga₁.₂₅O₃", "is_an_ordered_model_of_an_alloy": true, "strains_along_the_cell_vectors_in_the_plane_percent": [0.51, 1.05], "principal_strains_in_the_plane_percent": [0.38, 1.38], "strain_along_the_growth_percent": -1.07, "mean_bonds_A": {"Al–O": 1.939, "Ga–O": 1.992, "Ga–O in tetrahedra": 1.847}, "electronic_permittivity_r2scan": 3.46, "share_of_exact_exchange": 0.289, "orbitals_of_the_edges_r2scan": {"valence": {"O 2p": 0.985, "Ga 4p": 0.005}, "conduction": {"O 2s": 0.305, "O 2p": 0.054, "Al 3s": 0.13, "Ga 4s": 0.496, "Ga 4p": 0.014}}, "gap_eV": {"r²SCAN": 3.577, "HSE06": 4.71, "dielectric-dependent hybrid": 5.845, "that hybrid with spin–orbit coupling": 5.846}, "structure_before_relaxing_A": {"symbols": ["O", "O", "O", "O", "O", "O", "O", "O", "O", "O", "O", "O", "Al", "Al", "Al", "Ga", "Ga", "Ga", "Ga", "Ga"], "cell": [[5.767, 0.0, 0.0], [-2.839253, 11.878384, 0.0], [0.0, 0.0, 2.975397]], "positions": [[0.165893, 1.959933, 0.0], [2.75563, 2.05496, 0.0], [0.07385, 5.891679, 0.0], [2.853898, 5.986706, 0.0], [0.172117, 9.823424, 0.0], [2.761854, 9.918451, 0.0], [4.273524, 0.047514, 1.487698], [1.591743, 3.884232, 1.487698], [4.18148, 3.979259, 1.487698], [-1.253733, 7.899126, 1.487698], [1.336004, 7.994153, 1.487698], [-1.345777, 11.830871, 1.487698], [2.990816, 4.038651, 0.0], [-0.063069, 7.839734, 0.0], [1.356558, 1.900541, 1.487698], [1.57119, 9.977843, 1.487698], [4.329232, 1.069055, 0.0], [-1.401485, 10.80933, 0.0], [0.018141, 4.870138, 1.487698], [2.909606, 7.008247, 1.487698]]}, "structure_after_relaxing_A": {"symbols": ["O", "O", "O", "O", "O", "O", "O", "O", "O", "O", "O", "O", "Al", "Al", "Al", "Ga", "Ga", "Ga", "Ga", "Ga"], "cell": [[5.767, 0.0, 0.0], [-2.839253, 11.878384, 0.0], [0.0, 0.0, 2.958872]], "positions": [[0.224524, 1.965727, -0.0], [2.746755, 2.106715, -0.0], [0.061692, 5.930744, -0.0], [2.84853, 5.902525, 0.0], [0.137859, 9.766486, 0.0], [2.782621, 9.922419, -0.0], [4.279587, 0.052353, 1.479436], [1.599233, 3.85806, 1.479436], [4.13401, 3.988948, 1.479436], [-1.22235, 7.837907, 1.479436], [1.304918, 7.962132, 1.479436], [-1.33442, 11.925525, 1.479436], [2.957086, 4.041952, -0.0], [-0.054765, 7.803252, 0.0], [1.395093, 1.924029, 1.479436], [1.547609, 9.982502, 1.479436], [4.353454, 1.132735, -0.0], [-1.394646, 10.842852, -0.0], [-0.002631, 4.849466, 1.479436], [2.913314, 6.987513, 1.479436]]}}], "superlattice": {"thicknesses_A": {"β-Al₀.₇₅Ga₁.₂₅O₃": 10.4, "β-AlIn₀.₂₅Ga₀.₇₅O₃": 10.5}, "atoms_held": [2, 5, 9, 12, 16, 19, 22, 25, 29, 32, 36, 39, 44, 47, 50, 53, 58, 61, 64, 67, 71, 74, 78, 81, 85, 88, 93, 96, 100, 103, 107, 110, 113, 116, 121, 124, 127, 130, 135, 138], "structure_before_relaxing_A": {"symbols": ["O", "O", "O", "O", "O", "O", "O", "O", "O", "O", "O", "O", "O", "O", "O", "O", "O", "O", "O", "O", "O", "O", "O", "O", "O", "O", "O", "O", "O", "O", "O", "O", "O", "O", "O", "O", "O", "O", "O", "O", "O", "O", "Al", "Al", "Al", "Al", "Al", "Al", "Al", "Al", "Al", "Al", "Ga", "Ga", "Ga", "Ga", "Ga", "Ga", "Ga", "Ga", "Ga", "Ga", "Ga", "Ga", "Ga", "Ga", "Ga", "Ga", "Ga", "Ga", "O", "O", "O", "O", "O", "O", "O", "O", "O", "O", "O", "O", "O", "O", "O", "O", "O", "O", "O", "O", "O", "O", "O", "O", "O", "O", "O", "O", "O", "O", "O", "O", "O", "O", "O", "O", "O", "O", "O", "O", "O", "O", "In", "In", "In", "Al", "Al", "Al", "Al", "Al", "Al", "Al", "Al", "Al", "Al", "Al", "Ga", "Ga", "Ga", "Al", "Al", "Al", "Al", "Ga", "Ga", "Ga", "Ga", "Ga", "Ga", "Ga"], "cell": [[5.767, 0.0, 0.0], [-2.839253, 11.878384, 0.0], [0.0, 0.0, 20.89774]], "positions": [[0.224524, 1.965727, 0.0], [0.224524, 1.965727, 2.958872], [0.224524, 1.965727, 5.917744], [0.224524, 1.965727, 8.876616], [2.746755, 2.106715, 2.958872], [2.746755, 2.106715, 5.917744], [2.746755, 2.106715, 8.876616], [0.061692, 5.930744, 0.0], [0.061692, 5.930744, 2.958872], [0.061692, 5.930744, 5.917744], [0.061692, 5.930744, 8.876616], [2.84853, 5.902525, 2.958872], [2.84853, 5.902525, 5.917744], [2.84853, 5.902525, 8.876616], [0.137859, 9.766486, 0.0], [0.137859, 9.766486, 2.958872], [0.137859, 9.766486, 5.917744], [0.137859, 9.766486, 8.876616], [2.782621, 9.922419, 2.958872], [2.782621, 9.922419, 5.917744], [2.782621, 9.922419, 8.876616], [4.279587, 0.052353, 1.479436], [4.279587, 0.052353, 4.438308], [4.279587, 0.052353, 7.39718], [1.599233, 3.85806, 1.479436], [1.599233, 3.85806, 4.438308], [1.599233, 3.85806, 7.39718], [1.599233, 3.85806, 10.356052], [4.13401, 3.988948, 1.479436], [4.13401, 3.988948, 4.438308], [4.13401, 3.988948, 7.39718], [-1.22235, 7.837907, 1.479436], [-1.22235, 7.837907, 4.438308], [-1.22235, 7.837907, 7.39718], [-1.22235, 7.837907, 10.356052], [1.304918, 7.962132, 1.479436], [1.304918, 7.962132, 4.438308], [1.304918, 7.962132, 7.39718], [1.504833, 0.047141, 1.479436], [1.504833, 0.047141, 4.438308], [1.504833, 0.047141, 7.39718], [1.504833, 0.047141, 10.356052], [2.957086, 4.041952, 0.0], [2.957086, 4.041952, 2.958872], [2.957086, 4.041952, 5.917744], [2.957086, 4.041952, 8.876616], [-0.054765, 7.803252, 2.958872], [-0.054765, 7.803252, 5.917744], [-0.054765, 7.803252, 8.876616], [1.395093, 1.924029, 1.479436], [1.395093, 1.924029, 4.438308], [1.395093, 1.924029, 7.39718], [1.547609, 9.982502, 1.479436], [1.547609, 9.982502, 4.438308], [1.547609, 9.982502, 7.39718], [1.547609, 9.982502, 10.356052], [4.353454, 1.132735, 0.0], [4.353454, 1.132735, 2.958872], [4.353454, 1.132735, 5.917744], [4.353454, 1.132735, 8.876616], [-1.394646, 10.842852, 2.958872], [-1.394646, 10.842852, 5.917744], [-1.394646, 10.842852, 8.876616], [-0.002631, 4.849466, 1.479436], [-0.002631, 4.849466, 4.438308], [-0.002631, 4.849466, 7.39718], [2.913314, 6.987513, 1.479436], [2.913314, 6.987513, 4.438308], [2.913314, 6.987513, 7.39718], [2.913314, 6.987513, 10.356052], [0.17774, 1.760923, 11.862007], [0.17774, 1.760923, 14.873918], [0.17774, 1.760923, 17.885829], [2.657158, 1.869027, 11.862007], [2.657158, 1.869027, 14.873918], [2.657158, 1.869027, 17.885829], [2.657158, 1.869027, -0.0], [0.135324, 6.05225, 11.862007], [0.135324, 6.05225, 14.873918], [0.135324, 6.05225, 17.885829], [2.897963, 6.174111, 11.862007], [2.897963, 6.174111, 14.873918], [2.897963, 6.174111, 17.885829], [2.897963, 6.174111, -0.0], [0.14248, 9.848016, 11.862007], [0.14248, 9.848016, 14.873918], [0.14248, 9.848016, 17.885829], [2.740309, 9.961091, 11.862007], [2.740309, 9.961091, 14.873918], [2.740309, 9.961091, 17.885829], [2.740309, 9.961091, -0.0], [1.402491, 11.819822, 10.356052], [1.402491, 11.819822, 13.367963], [1.402491, 11.819822, 16.379874], [1.402491, 11.819822, 19.391785], [1.449574, 3.752887, 13.367963], [1.449574, 3.752887, 16.379874], [1.449574, 3.752887, 19.391785], [4.366775, 3.938039, 10.356052], [4.366775, 3.938039, 13.367963], [4.366775, 3.938039, 16.379874], [4.366775, 3.938039, 19.391785], [-1.149983, 7.970535, 13.367963], [-1.149983, 7.970535, 16.379874], [-1.149983, 7.970535, 19.391785], [1.329035, 8.120868, 10.356052], [1.329035, 8.120868, 13.367963], [1.329035, 8.120868, 16.379874], [1.329035, 8.120868, 19.391785], [-1.397208, 11.716723, 13.367963], [-1.397208, 11.716723, 16.379874], [-1.397208, 11.716723, 19.391785], [2.956943, 4.051447, 11.862007], [2.956943, 4.051447, 14.873918], [2.956943, 4.051447, 17.885829], [-0.007329, 7.940137, 11.862007], [-0.007329, 7.940137, 14.873918], [-0.007329, 7.940137, 17.885829], [-0.007329, 7.940137, -0.0], [1.304517, 1.725999, 10.356052], [1.304517, 1.725999, 13.367963], [1.304517, 1.725999, 16.379874], [1.304517, 1.725999, 19.391785], [1.546488, 10.00626, 13.367963], [1.546488, 10.00626, 16.379874], [1.546488, 10.00626, 19.391785], [4.294578, 0.975095, 11.862007], [4.294578, 0.975095, 14.873918], [4.294578, 0.975095, 17.885829], [-1.430703, 10.770304, 11.862007], [-1.430703, 10.770304, 14.873918], [-1.430703, 10.770304, 17.885829], [-1.430703, 10.770304, -0.0], [0.063446, 4.992491, 10.356052], [0.063446, 4.992491, 13.367963], [0.063446, 4.992491, 16.379874], [0.063446, 4.992491, 19.391785], [2.958625, 7.216202, 13.367963], [2.958625, 7.216202, 16.379874], [2.958625, 7.216202, 19.391785]]}, "structure_after_relaxing_A": {"symbols": ["O", "O", "O", "O", "O", "O", "O", "O", "O", "O", "O", "O", "O", "O", "O", "O", "O", "O", "O", "O", "O", "O", "O", "O", "O", "O", "O", "O", "O", "O", "O", "O", "O", "O", "O", "O", "O", "O", "O", "O", "O", "O", "Al", "Al", "Al", "Al", "Al", "Al", "Al", "Al", "Al", "Al", "Ga", "Ga", "Ga", "Ga", "Ga", "Ga", "Ga", "Ga", "Ga", "Ga", "Ga", "Ga", "Ga", "Ga", "Ga", "Ga", "Ga", "Ga", "O", "O", "O", "O", "O", "O", "O", "O", "O", "O", "O", "O", "O", "O", "O", "O", "O", "O", "O", "O", "O", "O", "O", "O", "O", "O", "O", "O", "O", "O", "O", "O", "O", "O", "O", "O", "O", "O", "O", "O", "O", "O", "In", "In", "In", "Al", "Al", "Al", "Al", "Al", "Al", "Al", "Al", "Al", "Al", "Al", "Ga", "Ga", "Ga", "Al", "Al", "Al", "Al", "Ga", "Ga", "Ga", "Ga", "Ga", "Ga", "Ga"], "cell": [[5.767, 0.0, 0.0], [-2.839253, 11.878384, 0.0], [0.0, 0.0, 20.89774]], "positions": [[0.217256, 1.86239, -0.02404], [0.235153, 1.932189, 2.939328], [0.224524, 1.965727, 5.917744], [0.231543, 1.875516, 8.881074], [2.743304, 2.094929, 2.945641], [2.746755, 2.106715, 5.917744], [2.737579, 2.071387, 8.871619], [0.084342, 5.999481, 0.007657], [0.06075, 5.940596, 2.956547], [0.061692, 5.930744, 5.917744], [0.083432, 5.987595, 8.856352], [2.837961, 5.909184, 2.948992], [2.84853, 5.902525, 5.917744], [2.850107, 5.925361, 8.903632], [0.110167, 9.813729, -0.050166], [0.139636, 9.766828, 2.955951], [0.137859, 9.766486, 5.917744], [0.144578, 9.774707, 8.868989], [2.779408, 9.931761, 2.943757], [2.782621, 9.922419, 5.917744], [2.776997, 9.902823, 8.898355], [4.261479, 0.040104, 1.479214], [4.279587, 0.052353, 4.438308], [4.280283, 0.04417, 7.388183], [1.585753, 3.847512, 1.470779], [1.599233, 3.85806, 4.438308], [1.593596, 3.854929, 7.392408], [1.53405, 3.805874, 10.233293], [4.127317, 4.00807, 1.505138], [4.13401, 3.988948, 4.438308], [4.134554, 3.997318, 7.364975], [-1.229879, 7.863296, 1.47095], [-1.22235, 7.837907, 4.438308], [-1.22816, 7.848187, 7.392747], [-1.195488, 7.904056, 10.359676], [1.312078, 7.994142, 1.45385], [1.304918, 7.962132, 4.438308], [1.307455, 7.968735, 7.393128], [1.493447, -0.031734, 1.388257], [1.504833, 0.047141, 4.438308], [1.507864, 0.023742, 7.412831], [1.464937, -0.064932, 10.450967], [2.941224, 4.029015, 0.051069], [2.950377, 4.039095, 2.966801], [2.957086, 4.041952, 5.917744], [2.946097, 4.029692, 8.812264], [-0.058914, 7.821997, 2.957908], [-0.054765, 7.803252, 5.917744], [-0.04872, 7.849628, 8.863732], [1.389603, 1.867525, 1.449757], [1.395093, 1.924029, 4.438308], [1.392726, 1.894603, 7.403716], [1.565235, 9.993357, 1.436671], [1.547609, 9.982502, 4.438308], [1.550425, 9.985815, 7.402793], [1.55951, 9.994471, 10.40588], [4.329798, 1.076803, -0.02852], [4.352379, 1.121746, 2.952867], [4.353454, 1.132735, 5.917744], [4.338622, 1.108785, 8.877152], [-1.390689, 10.84709, 2.935869], [-1.394646, 10.842852, 5.917744], [-1.399899, 10.82346, 8.904305], [-0.006783, 4.872482, 1.466223], [-0.002631, 4.849466, 4.438308], [-0.005134, 4.864015, 7.402887], [2.911954, 6.992105, 1.465921], [2.913314, 6.987513, 4.438308], [2.911693, 6.990513, 7.397981], [2.931826, 7.089663, 10.337733], [0.182131, 1.850259, 11.868393], [0.17774, 1.760923, 14.873918], [0.176412, 1.812477, 17.89399], [2.672175, 1.906678, 11.874525], [2.657158, 1.869027, 14.873918], [2.667485, 1.887355, 17.882944], [2.735075, 2.061317, -0.014865], [0.088316, 5.982919, 11.841122], [0.135324, 6.05225, 14.873918], [0.095849, 5.997412, 17.919635], [2.873737, 6.148095, 11.898655], [2.897963, 6.174111, 14.873918], [2.872634, 6.149108, 17.857941], [2.843773, 5.933203, -0.044064], [0.118375, 9.824584, 11.896607], [0.14248, 9.848016, 14.873918], [0.132606, 9.835379, 17.906141], [2.772583, 9.962272, 11.940735], [2.740309, 9.961091, 14.873918], [2.73398, 9.983417, 17.877668], [2.775175, 9.977999, -0.0925], [1.414571, 11.899402, 10.348713], [1.404289, 11.826414, 13.360521], [1.402491, 11.819822, 16.379874], [1.401399, 11.844815, 19.406651], [1.468966, 3.759188, 13.353517], [1.449574, 3.752887, 16.379874], [1.527653, 3.800276, 19.517963], [4.245282, 3.961813, 10.145536], [4.362869, 3.922769, 13.349192], [4.366775, 3.938039, 16.379874], [4.235714, 3.972164, 19.603988], [-1.149048, 7.949493, 13.37062], [-1.149983, 7.970535, 16.379874], [-1.192502, 7.90238, 19.39561], [1.305132, 8.016437, 10.377751], [1.320257, 8.110324, 13.37393], [1.329035, 8.120868, 16.379874], [1.324765, 8.079141, 19.389371], [-1.390338, 11.748209, 13.390535], [-1.397208, 11.716723, 16.379874], [-1.374219, 11.777943, 19.363871], [2.986648, 4.062054, 11.805848], [2.956943, 4.051447, 14.873918], [2.978876, 4.050434, 17.936097], [-0.031546, 7.886565, 11.854398], [-0.007329, 7.940137, 14.873918], [-0.024901, 7.903567, 17.90654], [-0.048244, 7.872098, -0.004859], [1.349688, 1.822965, 10.379065], [1.315905, 1.762754, 13.378661], [1.304517, 1.725999, 16.379874], [1.345613, 1.798373, 19.386211], [1.538247, 10.000165, 13.390212], [1.546488, 10.00626, 16.379874], [1.537356, 9.996253, 19.365628], [4.317014, 1.016496, 11.877786], [4.294578, 0.975095, 14.873918], [4.307522, 0.978844, 17.88728], [-1.416516, 10.793959, 11.904268], [-1.430703, 10.770304, 14.873918], [-1.430607, 10.780539, 17.886874], [-1.413358, 10.808349, -0.05369], [0.031227, 4.911964, 10.329344], [0.066361, 4.974087, 13.376439], [0.063446, 4.992491, 16.379874], [0.028385, 4.917325, 19.433107], [2.952269, 7.216582, 13.374492], [2.958625, 7.216202, 16.379874], [2.9259, 7.099301, 19.417995]]}}, "run_times": ["r²SCAN relaxation of a strained layer in the DFT code, 2 runs (20 atoms): 58 to 91 s each on 16 vCPUs (Intel Xeon).", "r²SCAN bands and permittivity of a strained layer in the DFT code, 2 runs (20 atoms): 90 to 128 s each on 16 vCPUs (AMD EPYC, Intel Xeon).", "r²SCAN, HSE06, dielectric-dependent hybrid and spin–orbit levels of a strained layer in the DFT code, 2 runs (20 atoms): 66 to 82 s each on 16 vCPUs (AMD EPYC).", "r²SCAN relaxation of the superlattice (140 atoms): 147 s on 16 vCPUs (AMD EPYC)."]}